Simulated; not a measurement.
{"material": "amorphous Ge₂₁Sb₁₃Te₆₆", "nominal_atomic_percent": {"Ge": 21.0, "Sb": 13.0, "Te": 66.0}, "how_its_cells_were_made": "A learned potential (a NEP) cooled 6 melts of about 100 atoms (starting temperature 1200 K) at 0.7 to 2.1 K/ps, under 0.3 GPa, and another, PET-MAD, annealed them. VASP, in r²SCAN+rVV10 without spin, then relaxed each glass's atoms and volume at 0 K. The melts were cooled under a load, which was chosen to bring six trial glasses near their measured densities. So fast a quench leaves more disorder than a real glass has, and the composition may really crystallise or unmix.", "cell": "Number 4 of 6. One cell's values scatter about the glass's.", "atoms_in_the_cell": {"Ge": 21, "Sb": 14, "Te": 67}, "structure": {"method": "A learned potential's quench, last relaxed in r²SCAN+rVV10 by our DFT code.", "cubic_cell_side_angstrom": 15.209, "positions_angstrom": {"Ge": [[3.26, 9.85, 3.37], [3.1, 1.85, 5.72], [12.5, 11.55, 7.58], [13.15, 15.0, 8.64], [2.61, 0.49, 2.76], [7.89, 9.86, 9.77], [13.29, 3.33, 2.06], [4.42, 15.06, 14.97], [14.14, 2.57, 5.83], [10.63, 11.85, 10.6], [5.12, 8.44, 7.94], [1.42, 8.55, 0.47], [4.97, 3.87, 3.42], [0.69, 9.67, 10.01], [10.22, 0.23, 13.15], [9.4, 2.78, 10.99], [10.19, 2.27, 14.66], [4.07, 5.39, 6.59], [0.12, 0.6, 14.43], [2.4, 4.01, 11.13], [15.14, 5.31, 14.31]], "Sb": [[8.62, 10.97, 2.85], [1.25, 12.12, 0.84], [2.7, 12.99, 11.33], [8.34, 0.81, 4.69], [14.37, 9.78, 3.42], [6.11, 8.11, 4.27], [5.06, 15.06, 8.09], [7.21, 8.07, 0.08], [7.86, 11.22, 6.84], [11.34, 8.43, 5.61], [11.58, 6.18, 12.4], [11.13, 14.06, 1.67], [1.3, 14.19, 7.93], [11.08, 4.9, 2.52]], "Te": [[14.16, 13.63, 6.39], [14.33, 5.72, 9.38], [8.49, 0.39, 11.27], [14.33, 11.95, 9.96], [6.48, 5.24, 5.09], [3.4, 14.02, 6.01], [14.46, 14.17, 1.2], [10.27, 4.53, 5.16], [12.22, 7.82, 3.01], [10.81, 13.6, 8.66], [8.29, 3.97, 9.01], [0.46, 4.25, 1.43], [12.22, 5.57, 7.14], [4.67, 4.45, 12.39], [4.79, 7.16, 1.49], [3.28, 8.0, 6.17], [1.42, 11.82, 3.81], [12.04, 2.94, 10.73], [8.7, 8.05, 3.07], [10.14, 13.16, 14.38], [9.99, 6.12, 9.34], [3.5, 10.1, 0.5], [5.02, 2.59, 7.52], [7.76, 7.49, 11.39], [5.03, 13.61, 12.82], [2.51, 1.64, 0.21], [0.75, 1.96, 7.64], [4.99, 1.66, 12.27], [8.31, 14.18, 2.47], [2.5, 1.45, 10.44], [8.93, 4.1, 13.26], [11.81, 1.74, 7.13], [4.76, 10.87, 8.91], [3.93, 13.49, 1.79], [10.4, 11.29, 5.43], [6.11, 11.29, 4.61], [8.25, 11.82, 11.59], [10.57, 9.59, 9.27], [9.94, 8.39, 13.06], [14.39, 5.12, 5.39], [2.24, 10.31, 12.11], [11.51, 11.29, 1.93], [13.68, 7.74, 11.12], [2.61, 4.38, 4.44], [2.12, 10.98, 7.98], [5.35, 4.46, 0.92], [7.61, 14.5, 7.02], [6.49, 1.43, 14.81], [9.35, 2.6, 1.91], [12.67, 12.09, 12.23], [1.98, 6.83, 13.86], [14.47, 9.95, 0.22], [5.16, 1.28, 3.59], [12.53, 0.38, 11.81], [0.76, 13.41, 13.33], [12.8, 2.47, 14.81], [7.18, 10.82, 0.34], [12.91, 6.56, 14.91], [14.01, 9.21, 6.33], [7.58, 8.27, 6.89], [5.61, 8.51, 12.92], [11.01, 15.19, 5.14], [14.21, 1.33, 3.56], [0.21, 3.46, 12.47], [5.18, 6.42, 9.56], [1.3, 7.81, 3.03], [2.11, 6.03, 9.44]]}}, "density": {"method": "The volume that VASP's r²SCAN+rVV10 gave after the learned potential's quench.", "known_error": "It was about 4% under the measured density in 32 chalcogenide glasses and films.", "g_per_cm3": 5.56}, "thermal_conductivity": {"method": "Calculated by the harmonic theory of Allen and Feldman, in r²SCAN+rVV10 without spin, by our plane-wave PAW DFT code. That relaxed the cell's atoms again at its volume, to 0.003 eV/Å, and found its force constants by perturbation theory, at 300 eV and Γ. They were interpolated to 4×4×4 wavevectors. The long-ranged forces of the Born charges are left out in this cell, where the filled and empty levels at that k-point, which may be a defect's, lie within 0.5 eV, and the levels there are smeared by 0.05 eV. A mode's diffusivity sums its couplings to the others by the heat flux, and we gave that sum's delta function a Gaussian's standard deviation of 0.27 meV, which is four spacings of the lower half of the modes. The modes have Bose–Einstein statistics, and the structure is frozen at every temperature. Anharmonicity, the long free paths of sound waves, any electrons' heat and a film's interfaces are left out.", "known_error": "It usually reads low, and it failed its check on changes. For about 35 chalcogenide glasses and films at room temperature, it gave a median of about 0.75 of the measured value, and 0.6 to 1.15 for eight in ten. Most bulk selenides read about 0.7, as did Ge₂Sb₂Te₅, the best-measured film, while one laboratory's films and two Te-rich glasses mostly read high. It followed the changes among bulk Ge–Ga–Se glasses, but among like tellurides it did worse than assuming none. Other temperatures are unchecked, and many such glasses soften or crystallise below 600 K.", "at_300_k_w_per_m_k": 0.137, "along_x_y_and_z_at_300_k_w_per_m_k": [0.138, 0.135, 0.137], "by_temperature_w_per_m_k": {"100 K": 0.129, "150 K": 0.134, "200 K": 0.135, "250 K": 0.136, "300 K": 0.137, "400 K": 0.137, "500 K": 0.137, "600 K": 0.138}}, "notes_on_the_results": {"remarks": ["1 of the 6 melts showed Bragg peaks at first, and ended amorphous only when cooled again, faster."]}, "run_times": ["r²SCAN+rVV10 relaxation, perturbation theory and Allen–Feldman sums in our DFT code (102 atoms): 3,182 s on 16 vCPUs (AMD EPYC)."]}